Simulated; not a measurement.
{"formula": "Gd3Co4Sn13", "space_group": "Pm-3n", "property": "magnetic moments under pressure", "method": {"name": "r²SCAN, from cells of slightly less and more volume with the shape and atoms relaxed, at 0 K", "program": "dft", "known_error": "In our tests of r²SCAN on three strongly magnetic metals, the net moment's fall with pressure was within 12% of the measured one in two of them, but three times too small in YFe₂, and in 29 crystals whose d ln m/d ln V was 1 or more, another meta-GGA found no magnetic order in half, and typically differed by a factor of two in the rest."}, "notes": ["The values leave out spin–orbit coupling.", "The remaining notes are on the crystal's structure and ground state.", "r²SCAN puts the magnetic metals Cr, Fe and Co too low in energy beside many of their compounds, so one that has been made can seem unstable, most of all where that element is among its competing phases. r²SCAN puts grey tin, the reference for Sn, about 0.1 eV per atom too far below white tin, the metal (against the real difference in Mehl et al., arXiv:2010.07168). So a metal's formation energy can be about 0.1 eV too high for each Sn atom, as our fit to measured intermetallics also finds, with a wide scatter. That changes its energy above the hull only where elemental Sn is a competing phase.", "r²SCAN can choose the wrong magnetic order in a metal."], "caution": "The crystal's structure or ground state is in some doubt; see the notes after the results.", "structure": {"cell": {"a": 9.516}, "sites": [["Gd", "6c", 0.25, 0, 0.5], ["Co", "8e", 0.25, 0.25, 0.25], ["Sn", "2a", 0, 0, 0], ["Sn", "24k", 0, 0.1579, 0.3036]], "relaxed_in": "r²SCAN", "starting_structure": "a calculated one from the Materials Project"}, "values": {"log_moment_slope_with_log_volume": 0.07, "hydrostatic_bulk_modulus_GPa": 88.8}, "ground_state": {"method": "r²SCAN", "program": "dft", "energy_above_hull_meV_per_atom": 31, "magnetic_order": "antiferromagnetic", "kind_of_order_is_decided_in_this_method": false}, "notes_on_the_results": {"notes": ["With 2% less and more volume (steps of 0.02 in ln V), and the shape and atoms relaxed, in the same magnetic order, the pressure changes by +1.86 and −1.69 GPa, which is a bulk modulus of 88.8 GPa.", "The integral of the spin density's size, which is 1.13 μB per atom, changes by −0.13% when squeezed and by +0.14% when stretched, so d ln m/d ln V is 0.07.", "The remaining notes are on the crystal's structure and ground state.", "The magnetic order is undecided, since the lowest states are too close to rank with confidence."]}, "run_times": {"this_property": ["r²SCAN relaxation in a fixed cell, 5 runs (40 atoms, 108 k-points, spin-polarised): from 1.9 min (1 step) to 10 min (4 steps) on 16 vCPUs (Intel Xeon), summing to 31 min."]}}